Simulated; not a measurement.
{"formula": "RaCo2(PO4)2·H2O", "space_group": "C2", "property": "Bader charges", "method": {"name": "r²SCAN+U (U = 2.3 eV on Co), with Bader's analysis of the density", "program": "our DFT code", "known_error": "In our tests on over 100 crystals, our DFT code's and VASP's mean charges of an element differed by 0.01 e in the median, and by about 0.3 e at most, in perchlorates, where our DFT code's match a calculation with all the electrons."}, "notes": ["Sites are numbered by element in the order of the structure's list, and are given only where an element's atoms differ by 0.05 e or more.", "A Bader charge is not an oxidation state: in a salt it's usually smaller, and in an alloy it also counts how the atoms share the space.", "Our own script averages the atoms' charges, and gives any maximum of the density on a bond between two like atoms of a non-metal or metalloid to those atoms.", "The values leave out spin–orbit coupling.", "The remaining notes are on the crystal's structure and ground state.", "Nearly all the compounds of Ra from which the hull is built are copies of like elements' compounds, so a missing competing phase is likelier than usual.", "In our tests on oxides, the gap in r²SCAN with a U missed measured ones by 0.5 eV on average, and was about as often too wide as too narrow.", "r²SCAN+U can choose the wrong magnetic order, or give one to a crystal that really has none."], "structure": {"cell": {"a": 9.303, "b": 4.92, "c": 8.474, "beta": 91.71}, "sites": [["Ra", "2a", 0, 0, 0], ["Co", "4c", 0.1685, 0.4391, 0.6445], ["H", "4c", 0.0587, 0.0538, 0.435], ["P", "4c", 0.1538, 0.507, 0.2659], ["O", "2b", 0, 0.1696, 0.5], ["O", "4c", 0.0061, 0.5503, 0.7843], ["O", "4c", 0.1827, 0.2009, 0.2598], ["O", "4c", 0.1824, 0.6331, 0.433], ["O", "4c", 0.2486, 0.1698, 0.8419]], "relaxed_in": "r²SCAN+U (U = 2.3 eV on Co)", "starting_structure": "a guess, made by putting other elements into another crystal's structure, with its cell estimated from like compounds, by learned potentials and a fit to DFT's volumes"}, "values": {"mean_charges_e": {"Ra": 1.74, "Co": 1.45, "H": 0.63, "P": 3.86, "O": -1.51}, "charges_of_unlike_sites_e": {"O1": -1.24, "O2": -1.55, "O3": -1.55, "O4": -1.52, "O5": -1.56}, "mean_basin_volumes_Å3": {"Ra": 28.4, "Co": 10.0, "H": 1.9, "P": 2.8, "O": 15.1}}, "ground_state": {"method": "r²SCAN+U", "program": "our DFT code", "energy_above_hull_meV_per_atom": 9, "magnetic_order": "antiferromagnetic"}, "run_times": {"this_property": ["Our DFT code, r²SCAN+U single point with Bader charges (32 atoms, 120 k-points, spin-polarised): 3.3 min on 16 vCPUs (Intel Xeon)."]}}